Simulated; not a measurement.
{"formula": "Y2Au3Al5", "space_group": "Ibam", "property": "plasma frequency and Fermi velocity", "method": {"name": "r²SCAN", "program": "The DFT code and BoltzTraP2 26.3.1", "known_error": "In our tests on 28 metals, its plasma frequencies missed the measured ones by 13% in the median and were mostly too high, most of all in the magnets Fe and FeSn, at 1.7 and 2.6 times the measured."}, "notes": ["BoltzTraP2 interpolated the bands from 1718 irreducible k-points. The sums over the Fermi surface are at 300 K, without spin–orbit coupling. The plasma frequency is Drude's, unscreened. All electrons are taken to have one mean free path λ, which isn't calculated. Correlations that make electrons heavier are left out."], "structure": {"cell": {"a": 10.82, "b": 11.814, "c": 6.058}, "sites": [["Y", "8j", 0.2401, 0.3699, 0], ["Au", "4a", 0, 0, 0.25], ["Au", "8j", 0.1296, 0.6292, 0], ["Al", "4b", 0.5, 0, 0.25], ["Al", "8g", 0, 0.2428, 0.25], ["Al", "8j", 0.1447, 0.1131, 0]], "relaxed_in": "r²SCAN", "starting_structure": "a calculated one from the Open Quantum Materials Database"}, "values": {"plasma_frequency_eV": 3.74, "rms_fermi_velocity_1e5_m_per_s": 5.42, "resistivity_times_mean_free_path_1e-16_ohm_m2": 20.6, "lowest_plasma_frequency_eV": 3.58, "highest_plasma_frequency_eV": 3.86, "resistivity_times_mean_free_path_along_best_axis_1e-16_ohm_m2": 19.7, "resistivity_times_mean_free_path_along_worst_axis_1e-16_ohm_m2": 22.3}, "ground_state": {"method": "r²SCAN", "program": "dft", "energy_above_hull_meV_per_atom": 7, "magnetic_order": "none"}, "notes_on_the_results": {"notes": ["The plasma frequency is 3.86 eV along b, 3.77 along c and 3.58 along a, with a root mean square of 3.74. On their own k-mesh, these sums have 0.35 states per eV and atom at the Fermi level.", "The resistivity times λ is 19.7 × 10⁻¹⁶ Ω m² along b, 19.9 along c and 22.3 along a, with a harmonic mean of 20.6."]}, "run_times": {"this_property": ["r²SCAN single point with band energies, 10 runs (20 atoms, 144 k-points): from 14 s (bands at 51 k-points) to 69 s (bands at 859 k-points) on 16 vCPUs (AMD EPYC), summing to 7.2 min.", "BoltzTraP2, band interpolation and Boltzmann transport, 5 runs (20 atoms): from 3 s (6 bands, 51 irreducible k-points) to 22 s (7 bands, 1,718 irreducible k-points) on 4 vCPUs (AMD EPYC), summing to 41 s.", "Together these used 2.0 vCPU-hours."]}}